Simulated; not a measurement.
{"formula": "Sr4GeTeBr2", "space_group": "P2/m", "property": "electric field gradients and quadrupole couplings", "method": {"name": "r²SCAN+rVV10", "program": "dft", "known_error": "In our tests on 74 crystals, 83 quadrupole couplings of various elements lay typically 10% from the measured ones, and within 25% four times in five, though small ones can be far off."}, "notes": ["The gradients are for atoms at rest. Vzz is the tensor's principal value of largest size. A coupling is the size of eQVzz/h, for the isotope's tabulated quadrupole moment Q (Stone, IAEA, INDC(NDS)-0833, 2021). A site's number counts its element's sites in the structure's order.", "Spin–orbit coupling is left out, which can move the gradients at and beside Te. In our tests it moved some heavy elements' by next to nothing, and Bi's in Bi₂Se₃ by over half."], "caution": "Some of these results are doubtful; see the notes after them.", "values": {"sites": {"Sr1": {"Vzz_1e21_V_per_m2": -4.13, "asymmetry": 0.51, "isotope": "87Sr", "quadrupole_coupling_size_MHz": 30.4, "highest_NQR_line_MHz": 4.96}, "Sr2": {"Vzz_1e21_V_per_m2": -4.86, "asymmetry": 0.87, "isotope": "87Sr", "quadrupole_coupling_size_MHz": 35.8, "highest_NQR_line_MHz": 5.58}, "Ge": {"Vzz_1e21_V_per_m2": 4.1, "asymmetry": 0.25, "isotope": "73Ge", "quadrupole_coupling_size_MHz": 19.4, "highest_NQR_line_MHz": 3.22}, "Te": {"Vzz_1e21_V_per_m2": 5.66, "asymmetry": 0.55}, "Br1": {"Vzz_1e21_V_per_m2": -4.91, "asymmetry": 0.18, "Vzz_axis": "along a", "isotope": "79Br", "quadrupole_coupling_size_MHz": 36.7, "highest_NQR_line_MHz": 18.4}, "Br2": {"Vzz_1e21_V_per_m2": -5.97, "asymmetry": 0.23, "Vzz_axis": "at 48° to its shortest bond (to Sr)", "isotope": "79Br", "quadrupole_coupling_size_MHz": 44.5, "highest_NQR_line_MHz": 22.5}}}, "structure": {"cell": {"a": 7.811, "b": 4.662, "c": 8.161, "beta": 110.23}, "sites": [["Sr", "2m", 0.2263, 0, 0.7666], ["Sr", "2n", 0.2211, 0.5, 0.2223], ["Ge", "1a", 0, 0, 0], ["Te", "1f", 0, 0.5, 0.5], ["Br", "1e", 0.5, 0.5, 0], ["Br", "1g", 0.5, 0, 0.5]], "relaxed_in": "r²SCAN+rVV10", "starting_structure": "a calculated one from the Alexandria database"}, "ground_state": {"method": "r²SCAN+rVV10", "program": "dft", "energy_above_hull_meV_per_atom": 36, "magnetic_order": "none"}, "notes_on_the_results": {"notes": ["By Löwdin's projections, Br1's p orbital along the axis of Vzz holds 1.80 electrons, and the two across it 1.79 each on average; Br2's p orbital along the axis of Vzz holds 1.82 electrons, and the two across it 1.81 each on average. These counts move charge from anions to cations, so they compare only between sites with like neighbours, and to about 0.03 electron. In our tests an imbalance of under 0.2 electron followed the gradient poorly.", "Where the asymmetry is near 1, Vzz's sign and axis say little.", "The remaining notes are on the crystal's structure and ground state.", "In r²SCAN+rVV10, a gap as narrow as this crystal's is often half the real one, or less."]}, "run_times": {"this_property": ["r²SCAN+rVV10 single point with electric field gradients (8 atoms, 140 k-points): 34 s on 4 vCPUs (Intel Xeon).", "r²SCAN+rVV10 single point (8 atoms, 140 k-points): 43 s on 4 vCPUs (Intel Xeon).", "Together these used 5.1 vCPU-minutes."]}}